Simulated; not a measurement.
{"material": "AlN with Be on 4.17% of the cation sites and Si on 4.17% of the cation sites, stress-free", "series": ["AlN with 2 X on cation sites and 2 Si on cation sites, in a cell of 48 formula units, stress-free: the element X changes", "AlN with 2 Be on cation sites and 2 X on cation sites, in a cell of 48 formula units, stress-free: the element X changes", "AlN with n Be on cation sites and n Si on cation sites, in a cell of 48 formula units, stress-free: the number n changes"], "method": "Plane-wave PAW DFT in our DFT code, with static nuclei, in a neutral periodic cell of 48 formula units, Al44Be2Si2N48. Structures were searched with the learned potential PET-MAD, which also proposed the steps, and relaxed on r²SCAN+rVV10's forces at the k-point (¼, ¼, ¼). Values in r²SCAN, PBEsol and LDA are each relaxed again in that functional, on its own lattice, and HSE06's are single points on the r²SCAN+rVV10 structures. Energies, gaps and charges are taken on four k-points that include Γ, after a search for lower electronic states, which also tries spin in the main method, and in the others if the gap is narrow. A gap is between the last filled and the first empty level there, a defect's included. The smooth cutoff is centred at 570 eV, or 510 eV in HSE06. The cell's size and c/a are free, and it keeps its hexagonal or cubic shape. The cations are in one fixed quasi-random arrangement. Coordinations are Hoppe's effective ones, with their weighted bond lengths. The layered structure is the wurtzite's own cell, relaxed with each column's mean buckling held at zero, so it needn't be a minimum. Rock salt and zinc blende have a quasi-random arrangement of their own. Two cells' levels are lined up by the mean electrostatic potential at their N atoms. There is no vibrational, surface or interface energy.", "known_errors": ["The checks against measurements give mean differences, for r²SCAN+rVV10 unless another method is named. Our marks were set beforehand. A value's is in brackets, and changes between compositions or stresses have to be within 50% of their size, with 80% going the right way.", "The lattice constant a, against AlScN and GaScN films: 0.8% off on 13 values (mark 1%); the changes are 31% off; 9 of 9 go the right way. This met our marks.", "The ratio c/a, against AlScN, AlBN, GaScN and ZnMgO films: 0.9% off on 20 values (mark 1.5%); the changes are 33% off; 12 of 12 go the right way. This met our marks.", "The HSE06 gap, against AlScN, AlBN, AlYN and ZnMgO films: 12% off on 13 values (mark 10%); the changes are 39% off; 7 of 8 go the right way. This missed our marks.", "The dopant's share past which rock salt is lower than wurtzite, against where it first appears in films: 33% off on 4 values (mark 25%). This missed our marks. It's 49% against 35 to 40% in AlScN, 37% against 58% in ZnMgO, and 19% against 30% in AlCrN.", "Other dopants weren't checked, nor the effects of vacancies or strain.", "VASP's r²SCAN+rVV10 differs by 1% on 7 energies (of 339 meV per formula unit on average).", "In undoped crystals, on 33 energies (of 350 meV per formula unit on average), the differences from the RPA are 3% for r²SCAN+rVV10, 5% for r²SCAN, 9% for PBEsol, 6% for LDA and 4% for HSE06.", "A doped cell's stress-free phases are searched twice, the second time harder. So a lower form may remain.", "Another quasi-random arrangement of the dopants changed 36 energies between phases by 5% on average, and 27 meV per formula unit at most."], "energy_over_the_wurtzite_phase_meV_per_formula_unit": {"layered hexagonal (held flat)": {"r²SCAN+rVV10": 240.0, "r²SCAN": 249.6, "PBEsol": 205.2, "LDA": 202.8, "HSE06": 237.7, "methods_agree_on_the_sign": "yes"}, "rock salt": {"r²SCAN+rVV10": 352.3, "r²SCAN": 392.5, "PBEsol": 255.3, "LDA": 241.9, "HSE06": 340.5, "methods_agree_on_the_sign": "yes"}, "zinc blende": {"r²SCAN+rVV10": 51.7, "r²SCAN": 52.0, "PBEsol": 48.0, "LDA": 48.8, "HSE06": 55.9, "methods_agree_on_the_sign": "yes"}}, "lowest_of_these": {"r²SCAN+rVV10": "wurtzite", "r²SCAN": "wurtzite", "PBEsol": "wurtzite", "LDA": "wurtzite", "HSE06": "wurtzite"}, "changes": {"from": "AlN, stress-free", "the layered hexagonal (held flat) phase's energy over the wurtzite phase's, in meV per formula unit": {"r²SCAN+rVV10": 22.6, "r²SCAN": 22.2, "PBEsol": 20.5, "LDA": 21.6, "HSE06": 21.8, "methods_agree_on_the_sign": "yes"}, "the rock salt phase's energy over the wurtzite phase's, in meV per formula unit": {"r²SCAN+rVV10": 51.4, "r²SCAN": 50.3, "PBEsol": 46.6, "LDA": 47.9, "HSE06": 50.1, "methods_agree_on_the_sign": "yes"}, "the zinc blende phase's energy over the wurtzite phase's, in meV per formula unit": {"r²SCAN+rVV10": 3.8, "r²SCAN": 3.7, "PBEsol": 3.5, "LDA": 3.7, "HSE06": 3.6, "methods_agree_on_the_sign": "yes"}, "the wurtzite phase's gap, in eV": {"r²SCAN+rVV10": -0.12, "r²SCAN": -0.12, "PBEsol": -0.1, "LDA": -0.12, "HSE06": -0.1, "methods_agree_on_the_sign": "yes"}, "the wurtzite phase's last filled and first empty levels, in eV": {"HSE06": [0.2, 0.1]}}, "phases": {"wurtzite": {"search": "PET-MAD relaxed 51 starts, of which 51 kept this phase, and r²SCAN+rVV10 refined 2.", "r²SCAN+rVV10": {"a_A": 3.087, "c_A": 4.948, "c_over_a": 1.603, "mean_u": 0.3814, "least_and_most_buckling_of_a_column_A": [0.56, 0.65], "volume_per_cation_site_A3": 20.42, "by_element": {"Al": {"coordination": 4.0, "bond_A": 1.885, "bader_charge_e": 2.5}, "Be": {"coordination": 3.9, "bond_A": 1.822, "bader_charge_e": 1.73}, "Si": {"coordination": 4.0, "bond_A": 1.772, "bader_charge_e": 3.15}, "N": {"coordination": 4.0, "bond_A": 1.876, "bader_charge_e": -2.5}}}, "r²SCAN": {"a_A": 3.091, "c_A": 4.955}, "PBEsol": {"a_A": 3.096, "c_A": 4.958}, "LDA": {"a_A": 3.072, "c_A": 4.92}, "gap_eV": {"r²SCAN+rVV10": 4.77, "r²SCAN": 4.78, "PBEsol": 4.01, "LDA": 4.3, "HSE06": 5.53}}, "layered hexagonal (held flat)": {"r²SCAN+rVV10": {"a_A": 3.264, "c_A": 4.145, "c_over_a": 1.27, "mean_u": 0.5, "least_and_most_buckling_of_a_column_A": [0.0, 0.0], "volume_per_cation_site_A3": 19.13, "by_element": {"Al": {"coordination": 4.6, "bond_A": 1.938, "bader_charge_e": 2.53}, "Be": {"coordination": 3.8, "bond_A": 1.846, "bader_charge_e": 1.75}, "Si": {"coordination": 4.4, "bond_A": 1.824, "bader_charge_e": 3.17}, "N": {"coordination": 4.6, "bond_A": 1.929, "bader_charge_e": -2.52}}}, "r²SCAN": {"a_A": 3.267, "c_A": 4.152}, "PBEsol": {"a_A": 3.276, "c_A": 4.152}, "LDA": {"a_A": 3.252, "c_A": 4.111}, "gap_eV": {"r²SCAN+rVV10": 3.9, "r²SCAN": 3.92, "PBEsol": 3.21, "LDA": 3.39, "HSE06": 4.63}, "last_filled_and_first_empty_levels'_shifts_from_the_wurtzite_phase_eV": {"HSE06": [1.13, 0.23]}}, "rock salt": {"search": "PET-MAD relaxed 67 starts, of which 67 kept this phase, and r²SCAN+rVV10 refined 8.", "r²SCAN+rVV10": {"a_A": 4.022, "volume_per_cation_site_A3": 16.26, "by_element": {"Al": {"coordination": 6.0, "bond_A": 2.012, "bader_charge_e": 2.55}, "Si": {"coordination": 5.9, "bond_A": 1.931, "bader_charge_e": 3.16}, "Be": {"coordination": 3.9, "bond_A": 1.852, "bader_charge_e": 1.75}, "N": {"coordination": 5.9, "bond_A": 2.003, "bader_charge_e": -2.54}}}, "r²SCAN": {"a_A": 4.026}, "PBEsol": {"a_A": 4.032}, "LDA": {"a_A": 3.998}, "gap_eV": {"r²SCAN+rVV10": 4.74, "r²SCAN": 4.73, "PBEsol": 3.85, "LDA": 3.99, "HSE06": 5.38}, "last_filled_and_first_empty_levels'_shifts_from_the_wurtzite_phase_eV": {"HSE06": [0.77, 0.62]}}, "zinc blende": {"search": "PET-MAD relaxed 51 starts, of which 51 kept this phase, and r²SCAN+rVV10 refined 2.", "r²SCAN+rVV10": {"a_A": 4.343, "volume_per_cation_site_A3": 20.48, "by_element": {"Al": {"coordination": 4.0, "bond_A": 1.886, "bader_charge_e": 2.49}, "Si": {"coordination": 4.0, "bond_A": 1.77, "bader_charge_e": 3.15}, "Be": {"coordination": 3.9, "bond_A": 1.822, "bader_charge_e": 1.73}, "N": {"coordination": 4.0, "bond_A": 1.877, "bader_charge_e": -2.49}}}, "r²SCAN": {"a_A": 4.348}, "PBEsol": {"a_A": 4.353}, "LDA": {"a_A": 4.319}, "gap_eV": {"r²SCAN+rVV10": 3.31, "r²SCAN": 3.35, "PBEsol": 2.65, "LDA": 2.68, "HSE06": 3.97}, "last_filled_and_first_empty_levels'_shifts_from_the_wurtzite_phase_eV": {"HSE06": [0.18, -1.38]}}}, "r²SCAN+rVV10_structure_of_the_wurtzite_phase": {"cell_A": [[9.261, 0.0, 0.0], [0.0, 10.694, 0.0], [0.0, 0.0, 9.896]], "fractional_positions": {"Al": "0.0009 0.9993 0.9995; 0.1681 0.2495 0.9992; 0.9998 0.1665 0.2497; 0.1689 0.4159 0.2490; 0.0044 0.0000 0.5001; 0.1711 0.2451 0.5008; 0.0001 0.1665 0.7502; 0.1690 0.4154 0.7482; 0.0008 0.4995 0.9994; 0.1675 0.7510 0.9988; 0.0011 0.6660 0.2510; 0.1696 0.9183 0.2550; 0.0004 0.5010 0.5022; 0.1675 0.7527 0.5016; 0.9998 0.6668 0.7504; 0.1700 0.9185 0.7460; 0.3335 0.0003 0.9977; 0.4993 0.2523 0.9953; 0.3350 0.1644 0.2537; 0.4969 0.4174 0.2486; 0.4959 0.2480 0.5052; 0.3361 0.1671 0.7465; 0.3358 0.4984 0.9955; 0.5008 0.7500 0.9975; 0.3329 0.6636 0.2495; 0.4988 0.9191 0.2550; 0.4977 0.7532 0.4999; 0.3352 0.6646 0.7482; 0.4975 0.9185 0.7459; 0.6655 0.0004 0.9993; 0.8329 0.2499 0.9995; 0.6654 0.1679 0.2501; 0.8341 0.4175 0.2506; 0.6617 0.0012 0.5006; 0.8332 0.2496 0.5012; 0.6640 0.1700 0.7497; 0.8296 0.4168 0.7499; 0.6636 0.4999 0.9942; 0.8315 0.7496 0.9984; 0.8314 0.9184 0.2518; 0.6637 0.4985 0.5045; 0.8341 0.7518 0.4998; 0.6644 0.6636 0.7495; 0.8322 0.9173 0.7494", "Be": "0.3335 0.0004 0.5043; 0.5045 0.4134 0.7512", "Si": "0.3346 0.4986 0.5050; 0.6659 0.6663 0.2515", "N": "0.9997 0.9980 0.1915; 0.1676 0.2496 0.1916; 0.0005 0.1683 0.4403; 0.1769 0.4209 0.4442; 0.9994 0.9997 0.6911; 0.1662 0.2498 0.6904; 0.0001 0.1666 0.9419; 0.1673 0.4170 0.9392; 0.0012 0.4998 0.1920; 0.1680 0.7502 0.1918; 0.0004 0.6672 0.4409; 0.1726 0.9176 0.4438; 0.9998 0.4997 0.6918; 0.1674 0.7487 0.6915; 0.9993 0.6671 0.9428; 0.1668 0.9164 0.9390; 0.3345 0.9987 0.1882; 0.5002 0.2524 0.1896; 0.3346 0.1615 0.4427; 0.4898 0.4214 0.4417; 0.3339 0.0013 0.6861; 0.5003 0.2571 0.6935; 0.3334 0.1666 0.9395; 0.5001 0.4175 0.9347; 0.3331 0.5001 0.1875; 0.5086 0.7449 0.1949; 0.3336 0.6558 0.4435; 0.4946 0.9175 0.4429; 0.3361 0.4984 0.6815; 0.5006 0.7493 0.6888; 0.3340 0.6663 0.9400; 0.5000 0.9155 0.9397; 0.6656 0.0002 0.1911; 0.8324 0.2517 0.1910; 0.6652 0.1693 0.4409; 0.8325 0.4179 0.4410; 0.6663 0.0016 0.6913; 0.8338 0.2503 0.6915; 0.6667 0.1667 0.9412; 0.8329 0.4175 0.9424; 0.6656 0.5097 0.1937; 0.8232 0.7448 0.1946; 0.6656 0.6662 0.4308; 0.8325 0.9179 0.4415; 0.6615 0.4981 0.6919; 0.8314 0.7489 0.6898; 0.6664 0.6669 0.9401; 0.8330 0.9158 0.9420"}}, "run_times": ["one phase's search with PET-MAD, and its r²SCAN+rVV10 relaxations in our DFT code, 6 runs (96 atoms): 123 to 347 s each on 8 vCPUs (AMD EPYC 9755, Intel Xeon).", "one route's r²SCAN+rVV10 relaxations and elastic bands in our DFT code, with starts and steps from PET-MAD (96 atoms): 1,027 s on 8 vCPUs (AMD EPYC 9755).", "r²SCAN+rVV10 single points in our DFT code, with a search for lower electronic states and Bader charges (96 atoms): 354 s on 8 vCPUs (AMD EPYC 9755).", "the phases, bands and saddle relaxed again in r²SCAN, in our DFT code, with steps from PET-MAD (96 atoms): 288 s on 8 vCPUs (AMD EPYC 9755).", "r²SCAN single points in our DFT code, with a search for lower electronic states (96 atoms): 96 s on 8 vCPUs (AMD EPYC 9755).", "the phases, bands and saddle relaxed again in PBEsol, in our DFT code, with steps from PET-MAD (96 atoms): 973 s on 8 vCPUs (AMD EPYC 9755).", "PBEsol single points in our DFT code, with a search for lower electronic states (96 atoms): 59 s on 8 vCPUs (AMD EPYC 9755).", "the phases, bands and saddle relaxed again in LDA, in our DFT code, with steps from PET-MAD (96 atoms): 553 s on 8 vCPUs (AMD EPYC 9755).", "LDA single points in our DFT code, with a search for lower electronic states (96 atoms): 40 s on 8 vCPUs (AMD EPYC 9755).", "HSE06 single points in our DFT code, with a search for lower electronic states (96 atoms): 29 s on one H100."]}